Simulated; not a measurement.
{"formula": "CuAlBr4", "space_group": "P-42c", "property": "point defect", "of": {"defect": "Cu vacancy"}, "method": {"name": "r²SCAN+rVV10 supercell at one k-point, searched from several starting structures in PBEsol, corrected for its size, and set against HSE06's band edges", "program": "VASP 6.6.1, with our DFT code for the band edges and the permittivity, and pydefect 0.10.1 for the correction", "known_error": "This sort of defect wasn't checked systematically, but donors' levels deeper than 0.1 eV were 0.4 eV from measured ones on average, and anion vacancies' 0.6 eV, and localised holes were up to 0.8 eV too deep; formation energies were 0.5 eV off for Schottky and Frenkel pairs, nearly all in halides, and a like calculation of neutral oxygen vacancies was 0.8 eV off."}, "notes": ["Charges from +1 to −1 were calculated, in a supercell of 48 atoms whose images lie 11.2 Å apart. There, at one mean-value k-point, away from Γ, VASP relaxed six defect structures with PBEsol, and then, with r²SCAN+rVV10, the best at each charge that the defect held. A relaxation stops, often at its first step in the second functional, once it is predicted to gain under 4 meV more in the first or 8 meV in the second, and that gain is counted. One that runs out of steps may have up to 50 meV left. The size correction (after Kumagai and Oba) uses a static permittivity of 4.6 to 5.6 by axis.", "The remaining notes are on the crystal's structure and ground state.", "r²SCAN+rVV10 puts Cu's and Ag's filled d levels too high, so such a compound's gap is typically 1 to 2 eV too narrow, and can close."], "caution": "Some of these results are doubtful; see the notes after them.", "values": {"host_band_gap_eV": 3.99, "stable_charges": [0, -1], "further_charges_may_be_stable": true, "transition_levels": [{"charges": "0/-1", "above_valence_band_eV": 0.94, "below_conduction_band_eV": 3.05, "kind": "hole localised at the defect"}], "formation_energy_with_fermi_level_at_valence_band_top_eV": {"0": 0.55, "-1": 1.49}, "formation_energy_with_fermi_level_in_mid_gap_eV": -0.5, "growth_for_these_energies": {"chemical_potentials_from_elements_at_0_K_eV": {"Cu": 0.0}, "in_equilibrium_with": ["elemental Cu", "solid AlBr₃ (structure by analogy)"]}, "unpaired_electrons": {"0": 1, "-1": 0}, "capture_of_a_carrier": {"charge_before": 0, "captures": "electron", "zero_phonon_line_eV": 3.04, "relaxation_energy_eV": 0.29, "mean_phonon_energy_meV": 38, "huang_rhys_factor": 7.8, "classical_barrier_to_nonradiative_capture_eV": 6.46, "emission_peak_if_radiative_eV": 2.75, "emission_width_at_300_K_eV": 0.31}}, "structure": {"cell": {"a": 5.617, "c": 10.573}, "sites": [["Cu", "2e", 0, 0, 0], ["Al", "2b", 0.5, 0, 0.25], ["Br", "8n", 0.2479, 0.265, 0.6267]], "relaxed_in": "r²SCAN+rVV10", "starting_structure": "a measured one from the Crystallography Open Database"}, "ground_state": {"method": "r²SCAN+rVV10", "program": "our DFT code", "energy_above_hull_meV_per_atom": 0, "magnetic_order": "none"}, "notes_on_the_results": {"notes": ["Aligned by the mean electrostatic potential, HSE06's valence-band top lies 1.06 eV below r²SCAN+rVV10's, and its conduction-band bottom 0.22 eV above r²SCAN+rVV10's, whose gap is 2.70 eV with the supercell's settings. Unless it is said below, a deep level stays put while those edges move, so its depth changes by that edge's shift.", "At the level (0/−1) the hole is localised on a single Cu (one with 4 Br neighbours). Its energy is taken from the orbital that it empties, in the distorted cell with that orbital filled, since r²SCAN would spread it out, and moves with the valence-band top from r²SCAN to HSE06. It isn't known whether the defect can turn positive, since no starting structure put a second hole into the first one's distortion.", "At a charge of −1, its 4 nearest Br (at first 2.44 Å away) move by under 0.05 Å on average. At a charge of 0 the defect has the localised hole. 83% of its orbital is on one Cu. The Cu's 4 bonds to Br, of 2.43 Å, hardly change.", "By these energies the crystal can't form from Br₂ at 1000 K and 1 bar (−1.08 eV for Br), so the growth that needs the least of that gas is taken, whether or not it is the best.", "At a charge of 0 the defect can capture an electron from the conduction-band bottom, which frees 3.04 eV. The atoms then move, by 3.3 amu^½ Å in mass-weighted distance, and give 0.29 eV to phonons, so the emission peaks at 2.75 eV. Of that relaxation, 0.14 eV is the correction for the cell's size, mostly for the ions' polarisation beyond it. The motion and its forces are only those within the cell. By the forces that set off that motion, the phonons' mean energy is 38 meV, and so the Huang–Rhys factor is 7.8. That makes the band 0.25 eV wide at half its height in the cold, and 0.31 eV at 300 K. The two states' parabolas cross 6.5 eV up, which is the classical barrier to capture without light. Any error in HSE06's gap passes into these energies. Stiff modes rule the phonons' mean energy, so the Huang–Rhys factor is a lower bound. In our tests in GaN, this method's emission peaks were 0.15 to 0.9 eV too low.", "With the Fermi level less than 2.49 eV below the conduction-band bottom its energy is below zero, so it would form until it had pushed the Fermi level back.", "HSE06 often makes so wide a gap too narrow, by a few tenths of an eV or, in the widest, by over 2 eV, so levels may lie further from one edge or both than is given, and one just inside the true gap may be missed. The edges' error also passes into the formation energies of charged states, and of those with a shallow or localised carrier."]}, "run_times": {"this_property": ["Our DFT code, r²SCAN single point, 2 runs (12 atoms): 8 s (36 k-points) and 15 s (128 k-points) on 4 vCPUs (AMD EPYC).", "Our DFT code, r²SCAN single point with band energies, 3 runs (12 atoms): from 6 s (36 k-points, bands at 6 k-points) to 17 s (36 k-points, bands at 43 k-points) on 4 vCPUs (AMD EPYC), summing to 37 s.", "Our DFT code, HSE06 single point with band energies (12 atoms, 32 k-points, bands at 1 k-point): 52 s on 16 vCPUs (AMD EPYC).", "Our DFT code, r²SCAN DFPT Γ-point phonons, permittivity and Born charges with their ground state (12 atoms, 75 k-points, further k-points of its own for the field's response): 38 s on 16 vCPUs (AMD EPYC).", "pydefect, finite-size charge corrections, 8 runs: 2 s each on 4 vCPUs (AMD EPYC), summing to 16 s.", "Its runs, timed or not, include those on the perfect crystal, and any on an element, but not those behind its hull of competing phases."]}}